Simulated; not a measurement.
{"formula": "BaNi3Zn2", "space_group": "P6/mmm", "property": "orbital make-up of the electronic states", "method": {"name": "r²SCAN, with Löwdin's projections of the states", "program": "our DFT code", "known_error": "In our tests on 61 crystals, our DFT code and VASP agreed within 0.05 eV on a centre and 1 point on a share nine times in ten, but another choice of orbitals often changes a share by 10 to 60% of itself, and typically moves a centre by 0.1 eV, or by 0.3 for an early metal's d and 0.7 for a metal's p."}, "notes": ["Our DFT code projects the states on free atoms' orbitals, made orthogonal by Löwdin's method, and our own script averages over energy, so counts and shares are approximate.", "A shell's centre is the mean energy of the middle 80% of its filled states, over all its element's atoms, and its marks are the means around their 10% and 90% points. Its count includes its share of the bonds, so a formally empty shell has one too.", "In our tests against measurement (in arXiv:1505.05245 and arXiv:2007.11150), r²SCAN put the d states of Zn and Cd 1.6 to 3.2 eV too high.", "Energies are from the Fermi level, and states are counted down to −12 eV, or −17 for Ba 5p and Zn 3d. A shell may have gaps between its marks, so its centre is a mean and needn't be a level. Weight in a distant band can pull a mark far out, and the centre too.", "Densities of states are of both spins, and are converged to about 5%, except beside narrow peaks and in dips. Those at the Fermi level are averaged over about 0.1 eV, so beside a steep edge they take in its tail.", "The rest of the states lies in shells that aren't named, such as most elements' outer s, or in no orbital, as between the atoms. Most metals' empty p shells aren't projected on, so their neighbours' counts and shares take in part of that weight.", "The empty d shell of Ba is projected on for the shares, and not for the counts.", "The d shell of Ba is wide enough to take in part of the neighbours' states, so its weight at the Fermi level can be too high.", "These states are calculated without spin–orbit coupling, which would split Ba 5p."], "values": {"filled_shells": {"Ba 5p": {"electrons_per_atom": 6.0, "centre_eV": -13.29, "lower_mark_eV": -13.6, "upper_mark_eV": -11.8}, "Ni 3d": {"electrons_per_atom": 9.1, "centre_eV": -1.47, "lower_mark_eV": -2.5, "upper_mark_eV": -0.7}, "Zn 3d": {"electrons_per_atom": 10.0, "centre_eV": -7.34, "lower_mark_eV": -7.5, "upper_mark_eV": -7.1}}, "states_at_the_fermi_level_per_eV_per_atom": 0.38, "mean_states_per_eV_per_atom_in_ranges_from_the_fermi_level": {"−1.5 to 0 eV": 1.74, "−0.3 to 0 eV": 0.53, "0 to 0.3 eV": 0.36, "0 to 1.5 eV": 0.47}, "shares_at_the_fermi_level_percent": {"Ni 3d": 48, "Ba 5d": 15, "Zn 3d": 1, "the rest": 36}, "states_at_the_fermi_level_per_eV_per_atom_of_its_element": {"Ba 5d": 0.34, "Ni 3d": 0.37, "Zn 3d": 0.008}}, "structure": {"cell": {"a": 5.422, "c": 3.816}, "sites": [["Ba", "1a", 0, 0, 0], ["Ni", "3g", 0.5, 0, 0.5], ["Zn", "2c", "1/3", "2/3", 0]], "relaxed_in": "r²SCAN", "starting_structure": "a calculated one from the Alexandria database"}, "ground_state": {"method": "r²SCAN", "program": "our DFT code", "energy_above_hull_meV_per_atom": 70, "magnetic_order": "none"}, "notes_on_the_results": {"notes": ["Within 1.5 eV of the Fermi level the density of states, per eV and atom and averaged over about 0.1 eV, is highest (3.54) at −0.90 eV. It stays above half of that from −1.98 to −0.78 eV, which reaches beyond those 1.5 eV. Within 1.5 eV of the Fermi level it is lowest (0.36) at +0.10 eV."]}, "run_times": {"this_property": ["Our DFT code, r²SCAN single point with density of states, 2 runs (6 atoms, 576 k-points, 3,332-point k-mesh for the density of states): 28 to 29 s each on 4 vCPUs (AMD EPYC).", "Of these, the runs added for the analysis of the shells (methods run: r²SCAN) used 1.9 vCPU-minutes.", "Of these, the runs added for the analysis of the Fermi level (methods run: r²SCAN) used 1.9 vCPU-minutes.", "A calculation may also rest on runs that weren't added for it."]}}